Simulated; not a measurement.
{"formula": "LaPd7Bi2", "space_group": "I4/mmm", "property": "orbital make-up of the electronic states", "method": {"name": "r²SCAN, with Löwdin's projections of the states", "program": "our DFT code", "known_error": "In our tests on 61 crystals, our DFT code and VASP agreed within 0.05 eV on a centre and 1 point on a share nine times in ten, but another choice of orbitals often changes a share by 10 to 60% of itself, and typically moves a centre by 0.1 eV, or by 0.3 for an early metal's d and 0.7 for a metal's p."}, "notes": ["Our DFT code projects the states on free atoms' orbitals, made orthogonal by Löwdin's method, and our own script averages over energy, so counts and shares are approximate.", "A shell's centre is the mean energy of the middle 80% of its filled states, over all its element's atoms, and its marks are the means around their 10% and 90% points. Its count includes its share of the bonds, so a formally empty shell has one too.", "Energies are from the Fermi level, and states are counted down to −12 eV, or −17 for La 5d, Bi 6s and Bi 6p. A shell may have gaps between its marks, so its centre is a mean and needn't be a level. Weight in a distant band can pull a mark far out, and the centre too.", "Densities of states are of both spins, and are converged to about 5%, except beside narrow peaks and in dips. Those at the Fermi level are averaged over about 0.1 eV, so beside a steep edge they take in its tail.", "The rest of the states lies in shells that aren't named, such as most elements' outer s, or in no orbital, as between the atoms. Most metals' empty p shells aren't projected on, so their neighbours' counts and shares take in part of that weight.", "The d shell of La is wide enough to take in part of the neighbours' states, so its weight in the filled states and at the Fermi level can be too high.", "The f shell of La is empty in the free atom, so its count is mixed in from other states, and its weight in the filled states and at the Fermi level depends much on the projection.", "These states are calculated without spin–orbit coupling, which would split Bi 6p."], "structure": {"cell": {"a": 4.104, "c": 23.785}, "sites": [["La", "2a", 0, 0, 0], ["Pd", "2b", 0, 0, 0.5], ["Pd", "4d", 0, 0.5, 0.25], ["Pd", "8g", 0, 0.5, 0.0909], ["Bi", "4e", 0, 0, 0.3304]], "relaxed_in": "r²SCAN", "starting_structure": "a calculated one from the Alexandria database"}, "values": {"filled_shells": {"La 5d": {"electrons_per_atom": 2.2, "centre_eV": -3.19, "lower_mark_eV": -4.8, "upper_mark_eV": -0.8}, "La 4f": {"electrons_per_atom": 0.3, "centre_eV": -2.78, "lower_mark_eV": -4.1, "upper_mark_eV": -1.3}, "Pd 4d": {"electrons_per_atom": 9.3, "centre_eV": -2.98, "lower_mark_eV": -4.5, "upper_mark_eV": -1.7}, "Bi 6s": {"electrons_per_atom": 1.7, "centre_eV": -11.52, "lower_mark_eV": -12.2, "upper_mark_eV": -5.0}, "Bi 6p": {"electrons_per_atom": 3.2, "centre_eV": -3.77, "lower_mark_eV": -5.4, "upper_mark_eV": -0.8}}, "states_at_the_fermi_level_per_eV_per_atom": 0.34, "mean_states_per_eV_per_atom_in_ranges_from_the_fermi_level": {"−1.5 to 0 eV": 0.45, "−0.3 to 0 eV": 0.32, "0 to 0.3 eV": 0.33, "0 to 1.5 eV": 0.4}, "shares_at_the_fermi_level_percent": {"Pd 4d": 32, "Bi 6p": 29, "La 5d": 11, "Bi 6s": 3, "La 4f": 1, "the rest": 24}, "states_at_the_fermi_level_per_eV_per_atom_of_its_element": {"La 5d": 0.38, "La 4f": 0.024, "Pd 4d": 0.16, "Bi 6s": 0.046, "Bi 6p": 0.49}}, "ground_state": {"method": "r²SCAN", "program": "our DFT code", "energy_above_hull_meV_per_atom": 90, "magnetic_order": "none"}, "notes_on_the_results": {"notes": ["Within 1.5 eV of the Fermi level the density of states, per eV and atom and averaged over about 0.1 eV, is highest (1.10) at the lower end of that range. Within 1.5 eV of the Fermi level it is lowest (0.23) at −0.40 eV."]}, "run_times": {"this_property": ["Our DFT code, r²SCAN single point with density of states (10 atoms, 9×9×9 k-mesh, 16×16×16 k-mesh for the density of states): 36 s on 16 vCPUs (AMD EPYC)."]}}